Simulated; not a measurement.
{"property": "core-level binding energies and their shifts (XPS)", "surface": "amorphous SiO₂ with 4.1 OH per nm²", "species": "What this step leaves on the surface.", "step": "Later ligand exchange, on amorphous SiO₂ with 4.1 OH per nm²: first Sb(OEt)₃ binds at O–H and loses OEt as EtOH; and in this step the grafted group loses OEt as EtOH to another O–H", "equation": "O–H* + O–Sb(OEt)₂* → (O)₂Sb(OEt)* + EtOH", "notation": "A star marks what is bound to the surface. The atoms before a grafted atom count the surface's hydrogens that its ligands have taken, and it may be bonded to more. OEt is ethoxo.", "molecules": ["Sb(OEt)₃, triethoxoantimony", "EtOH, ethanol"], "structure_from": "r²SCAN+rVV10 in our DFT code relaxed it, after a search with a learned potential. In that functional the step's energy is +0.82 eV, where a negative one is downhill. That doesn't show that the step occurs, and the product may have lower forms.", "series": ["Core levels after a step on amorphous SiO₂ with 4.1 OH per nm²: first M(OEt)₃ binds at O–H and loses OEt as EtOH; and in this step the grafted group loses OEt as EtOH to another O–H, changing the central atom M", "Core levels after a step on amorphous SiO₂ with 4.1 OH per nm²: first SbL₃ binds at O–H and loses L as HL; and in this step the grafted group loses L as HL to another O–H, changing the ligand L"], "slab": "The slab was cut from a glass that the learned potential PET-MAD-S 1.6 quenched from the melt, and that r²SCAN+rVV10 relaxed to zero stress. Its lower part is held, and the cut bonds there are capped with H or OH. That potential chose which silanols to condense, and annealed the top, and r²SCAN+rVV10 then chose among several forms. Here its cell has 61 O, 29 Si, 15 H, Sb and 2 C in all, on 1.45 nm², which makes 0.69 of the added species per nm². This is one patch of 1.5 nm² of one glass, whose sites differ from each other and from other patches'. It has strained small rings, and hollows about 5 Å deep. The clean face is metastable, as a rearranged form of a slab of 101 atoms lies about 1.6 eV lower in r²SCAN+rVV10.", "definition": "A binding energy is the energy that takes one electron out of that atom's core shell, with the other electrons relaxed and the nuclei held, as in the main line of an X-ray photoelectron spectrum (XPS). It counts from the clean face's vacuum level, with the substrate's own lines held where they are on the clean face, as spectra are aligned in practice. A measured spectrum counts from the sample's Fermi level, and so lies several eV lower, so it's the distances between the lines here, the substrate's included, that compare with one. A shift is this line less the other, so that a positive one is a higher binding energy. Its initial-state part is the change in the depth of the shell's Kohn–Sham level without a hole, and its final-state part is the rest, which is negative where the hole is better screened. Satellites, multiplets and vibrations are left out.", "method": "Plane-wave PAW DFT in VASP 6.6.1, in r²SCAN, HSE06 and PBEsol, all on that one structure, with a cutoff of 450 eV, real-space projectors, Gaussian smearing of 0.05 eV, the Γ point, and the Coulomb kernel cut off across the vacuum. The PAW files are O, Si_GW, H, Sb_d_GW and C. Each energy is the difference of two self-consistent total energies, with and without the hole (ΔSCF). The hole is spherical and has no spin, and the rest of the core is frozen. The runs have no spin. The electron leaves the slab. Our own classical correction turns the thin slab, with a hole in every cell, into a thick solid with one hole. It treats the hole as a charge in a layered dielectric (after Komsa and Pasquarello, Phys. Rev. Lett. 110, 095505, 2013), whose permittivity is the slab's own answer to a field in r²SCAN. With a hole the bands' fillings are held, with few or no empty bands, so VASP's warnings of too few bands and of their order are expected. The energy is minimised until a step gains under 3 meV, or for at most 16 steps (twice, if those still gain over 30), in PBEsol from the ground state's orbitals, and then in each other functional from the last one's. That aims at the state which grows out of the ground state, though where the hole pulls an empty level down, electrons can drift into it. Charges are Bader's, from critic2, and count the hole's own. They're only a rough guide to a shift, since a hole makes its atom's basin swell, and the border between two atoms of one element moves easily. So a species' gain of Bader electrons overstates what the hole draws from the slab, most of all where its atom is bonded to the surface. A bond here is a distance within about 0.4 Å of the sum of two covalent radii.", "scale": "The calculation gives only differences, so each functional is made to match one measured line of each element, which no shift depends on: Sb 3d5/2 at 528.2 eV from the Fermi level in antimony (as given by the X-Ray Data Booklet), with HSE06 made to match r²SCAN on SbH3 gas instead; O 1s at 539.9 eV in H2O gas (as given by Ozaki et al., 2016); C 1s at 290.84 eV in CH4 gas (as given by Wang and Chong, 2025); Si 2p3/2 at 107.1 eV in SiH4 gas (our estimate from the 107.3 eV that Ozaki et al., 2016 give for Si 2p, which we take for the doublet's centre). ", "known_errors": "Our lab check was on OH, water and small molecules on oxides, half of them on TiO₂. r²SCAN missed 14 measured shifts between two lines of one element in one sample by 0.30 eV on average, or 11% of their mean size (HSE06 by 0.31 eV and PBEsol by 0.29 eV), and by 1.1 at most, and had the right sign in 14 of the 14 of 0.2 eV or more. It missed 4 distances between lines of unlike elements by 0.34 eV on average, or 0.16% (HSE06 by 0.26 eV and PBEsol by 0.53 eV), and by 0.5 at most. That met our own marks. It had no case like this one, with such a species on this sort of substrate, so these values' errors may be larger. The scale of Sb is set in a metallic crystal, and carries over to other materials less well. On such scales r²SCAN's binding energies of gases were off from measurements by -0.1 to +0.1 eV for Sn, -1.2 to -0.3 eV for Ti, -1.1 to -0.3 eV for Cr, +0.3 to +0.4 eV for Fe and +0.2 to +0.9 eV for Co (at most 0.3%), and no other element was tested. A distance between such a line and another element's has that error too, and shifts between like compounds should be surer. On the molecules by which we chose the PAW files, r²SCAN's shifts differed on average from those of all-electron PySCF, whose whole core relaxes, by 0.01 eV for Sb (0%; 3 molecules; 0.03 eV in the final-state part alone), 0.03 eV for O (2%; 8 molecules; 0.05 eV in the final-state part alone), 0.05 eV for C (1%; 10 molecules; 0.03 eV in the final-state part alone) and 0.18 eV for Si (7%; 6 molecules; 0.11 eV in the final-state part alone). In tests on a few insulators and semiconductors, a line moved by 0.03 eV on average and 0.16 at most with the holes twice as far apart, at the same coverage (21 holes, in PBEsol); by 0.03 eV on average and 0.10 at most with a thicker slab (9 holes, in PBEsol); by 0.01 eV on average and 0.08 at most with a finer k-mesh (15 holes, in PBEsol); by 0.03 eV on average and 0.13 at most with a cutoff of 600 eV and exact projectors (9 holes, in r²SCAN). Between our thin slabs of one compound, the distance of the substrate's own lines from each other varies by up to about 0.4 eV (0.7 in SrTiO₃). No shift of a surface species from a free molecule was checked against measurements, and such a one also has the error of the face's vacuum level. The lines are for this coverage, and include the field of the species in the other cells. In three PBEsol tests outside metals, a quarter of the coverage moved a line by 0.14 to 0.37 eV, or 14 to 27% of the species' change to the vacuum level. A line also depends on its structure: bonds 0.02 Å shorter moved one molecule's Hf 4f by 0.22 eV.", "substrate": {"about": "Its own lines are of a hole on one atom near the clean slab's middle, which is only 5 Å under its outermost atoms, moved by their initial-state shifts to the mean of that element's atoms there.", "binding_energy_eV": {"Si 2p3/2": {"r²SCAN": 108.86, "HSE06": 108.91, "PBEsol": 108.59}, "O 1s": {"r²SCAN": 538.2, "HSE06": 538.17, "PBEsol": 538.16}}, "standard_deviation_of_those_atoms'_levels_in_r²SCAN_eV": {"Si": 0.18, "O": 0.16}, "electronic_permittivity_in_the_slab's_middle_in_r²SCAN": 2.3, "change_of_the_vacuum_level_from_the_clean_face's_in_r²SCAN_eV": -0.07}, "lines": [{"line": "Sb 3d5/2", "atom": "Sb1", "which_is": "Sb in C2H5OSb, bonded to O, and to 2 O of the surface", "atoms_like_it_with_itself": 1, "bond_lengths_ang": {"O": [1.93], "surface O": [1.97, 2.0]}, "height_over_the_clean_face's_outermost_heavy_atom_ang": 0.4, "doubt": "Its energy was slow to settle, probably as electrons drifted into a level that the hole pulls down. So every functional's value may include some or all of that transfer, and a measured line may be split, or lie higher. ", "binding_energy_eV": {"r²SCAN": 536.39, "HSE06": 536.55, "PBEsol": 536.3}, "shifts": [{"from": "free Sb(OEt)3's Sb bonded to 3 O", "eV": {"r²SCAN": 0.51, "HSE06": 0.52, "PBEsol": 0.47}, "initial-state_part_in_r²SCAN_eV": 0.99, "final-state_part_in_r²SCAN_eV": -0.48}], "in_r²SCAN": {"bader_charge_without_and_with_the_hole_e": [1.99, 2.41], "species'_gain_of_bader_electrons_with_the_hole": 0.36, "correction_for_the_hole's_images_already_included_eV": 2.41}}, {"line": "O 1s", "atom": "O2", "which_is": "O in C2H5OSb, bonded to C and Sb", "atoms_like_it_with_itself": 1, "bond_lengths_ang": {"C": [1.44], "Sb": [1.93]}, "height_over_the_clean_face's_outermost_heavy_atom_ang": 2.1, "doubt": "Its energy was slow to settle, probably as electrons drifted into a level that the hole pulls down. So every functional's value may include some or all of that transfer, and a measured line may be split, or lie higher. ", "binding_energy_eV": {"r²SCAN": 537.03, "HSE06": 537.01, "PBEsol": 537.12}, "shifts": [{"from": "the substrate's own line", "eV": {"r²SCAN": -1.17, "HSE06": -1.16, "PBEsol": -1.04}, "initial-state_part_in_r²SCAN_eV": -0.59, "final-state_part_in_r²SCAN_eV": -0.58}, {"from": "free Sb(OEt)3's O bonded to C and Sb", "eV": {"r²SCAN": 0.07, "HSE06": 0.07, "PBEsol": 0.02}, "initial-state_part_in_r²SCAN_eV": 0.64, "final-state_part_in_r²SCAN_eV": -0.57}], "in_r²SCAN": {"bader_charge_without_and_with_the_hole_e": [-1.17, -0.69], "species'_gain_of_bader_electrons_with_the_hole": 0.2, "correction_for_the_hole's_images_already_included_eV": 2.51}}, {"line": "C 1s", "atom": "C3", "which_is": "C in C2H5OSb, bonded to 2 H, O and C", "atoms_like_it_with_itself": 1, "bond_lengths_ang": {"H": [1.09, 1.1], "O": [1.44], "C": [1.51]}, "height_over_the_clean_face's_outermost_heavy_atom_ang": 2.2, "doubt": "Its energy was slow to settle, probably as electrons drifted into a level that the hole pulls down. So every functional's value may include some or all of that transfer, and a measured line may be split, or lie higher. ", "binding_energy_eV": {"r²SCAN": 291.71, "HSE06": 291.73, "PBEsol": 291.76}, "shifts": [{"from": "free Sb(OEt)3's C bonded to 2 H, O and C", "eV": {"r²SCAN": -0.08, "HSE06": -0.08, "PBEsol": -0.04}, "initial-state_part_in_r²SCAN_eV": 0.4, "final-state_part_in_r²SCAN_eV": -0.48}], "in_r²SCAN": {"bader_charge_without_and_with_the_hole_e": [0.51, -0.56], "species'_gain_of_bader_electrons_with_the_hole": 0.11, "correction_for_the_hole's_images_already_included_eV": 2.57}}, {"line": "C 1s", "atom": "C4", "which_is": "C in C2H5OSb, bonded to 3 H and C", "atoms_like_it_with_itself": 1, "bond_lengths_ang": {"H": [1.09, 1.09, 1.09], "C": [1.51]}, "height_over_the_clean_face's_outermost_heavy_atom_ang": 2.8, "doubt": "Its energy was slow to settle, probably as electrons drifted into a level that the hole pulls down. So every functional's value may include some or all of that transfer, and a measured line may be split, or lie higher. ", "binding_energy_eV": {"r²SCAN": 290.23, "HSE06": 290.23, "PBEsol": 290.27}, "shifts": [{"from": "free Sb(OEt)3's C bonded to 3 H and C", "eV": {"r²SCAN": -0.19, "HSE06": -0.2, "PBEsol": -0.19}, "initial-state_part_in_r²SCAN_eV": 0.26, "final-state_part_in_r²SCAN_eV": -0.45}], "in_r²SCAN": {"bader_charge_without_and_with_the_hole_e": [0.02, -1.1], "species'_gain_of_bader_electrons_with_the_hole": 0.07, "correction_for_the_hole's_images_already_included_eV": 2.63}}, {"line": "O 1s", "atom": "O5", "which_is": "surface O bonded to Si, and to Sb of the species", "atoms_like_it_with_itself": 2, "bond_lengths_ang": {"Si": [1.6], "species Sb": [1.97]}, "height_over_the_clean_face's_outermost_heavy_atom_ang": -0.3, "doubt": "Its energy was slow to settle, probably as electrons drifted into a level that the hole pulls down. So every functional's value may include some or all of that transfer, and a measured line may be split, or lie higher. ", "binding_energy_eV": {"r²SCAN": 537.14, "HSE06": 537.12, "PBEsol": 537.19}, "shifts": [{"from": "the substrate's own line", "eV": {"r²SCAN": -1.07, "HSE06": -1.05, "PBEsol": -0.98}, "initial-state_part_in_r²SCAN_eV": -0.57, "final-state_part_in_r²SCAN_eV": -0.5}], "in_r²SCAN": {"bader_charge_without_and_with_the_hole_e": [-1.47, -0.84], "range_of_the_like_atoms'_initial-state_shifts_from_this_one_eV": [0.0, 0.08], "correction_for_the_hole's_images_already_included_eV": 2.35}}], "agreement_of_the_functionals": {"shifts_whose_sign_they_agree_on": 4, "shifts_whose_sign_they_disagree_on": 0, "other_shifts_within_0.1_eV_of_zero_in_one_or_more": 2, "their_mean_span": "0.06 eV, or 12% of the shifts' mean size"}, "clean_face's_top_atoms'_binding_energies_in_r²SCAN_eV": ["O bonded to H and Si, 0.0 Å deep: 537.80", "O bonded to H and Si, 0.4 Å deep: 538.92", "O bonded to 2 Si, 2.8 Å deep: 538.15"], "structure": {"about": "In Å, with z along the outward normal. The atoms with lines are numbered, and the rest of the species and the slab's nearest atoms follow.", "cell_ang": [[12.048, 0.0, 0.0], [-0.184, 12.041, 0.0], [0.0, 0.0, 24.0]], "atoms": ["Sb1 0.00 0.00 0.00", "O2 -0.31 0.88 1.68", "C3 -0.42 2.31 1.83", "C4 0.86 2.89 2.38", "O5 1.33 1.26 -0.71", "H 1.10 2.43 3.34", "H 1.69 2.73 1.70", "H 0.75 3.96 2.54", "H -1.26 2.48 2.50", "H -0.68 2.78 0.87", "Si 1.26 2.51 -1.71", "O -1.48 0.90 -1.01", "O 2.23 3.71 -1.15", "O -0.24 3.09 -1.84", "O 1.77 2.06 -3.22", "H -2.65 -0.40 -0.60", "Si -1.66 2.27 -1.84", "O -2.81 3.16 -1.15", "O -2.65 -1.36 -0.40", "H -2.91 4.10 -1.37"]}, "run_times": ["the ground state of a slab in VASP, in PBEsol and then r²SCAN and then HSE06, with its answer to a field (108 atoms): 3,308 s on 16 vCPUs (AMD EPYC).", "a core hole of a slab in VASP, in PBEsol and then r²SCAN and then HSE06, 5 runs (108 atoms): 875 to 1,141 s each on 16 vCPUs (AMD EPYC, Intel Xeon)."]}